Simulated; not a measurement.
{"formula": "Er5(BO3)2F9", "space_group": "C2/c", "property": "elastic stiffness", "method": {"name": "r²SCAN, from the stresses under strains of about 1% with the atoms relaxed, at 0 K", "program": "our DFT code", "known_error": "In our tests of r²SCAN on semiconductors and insulators without moments, the bulk modulus was typically 6% from the measured one (167 crystals), and the shear modulus 4%, mostly too high (57)."}, "notes": ["The constants are the independent ones, in Voigt's notation, with x along a and y in the plane of a and b.", "The first three moduli are a polycrystal's, as Hill's means of Reuss's and Voigt's bounds, and they give the sound speeds and the Debye temperature. The hydrostatic bulk modulus is a single crystal's, in the limit of zero pressure. The minimum conductivity is Cahill's estimate of what vibrations alone would carry in the same solid fully disordered, at high temperature, and isn't the crystal's.", "An elastically stable crystal can still have unstable vibrations.", "With 4f held in the core, any softening from those electrons' order or their response to a strain is left out. In our tests on 19 such crystals of trivalent lanthanides, eight of them elements, the bulk modulus was typically 4% from the measured one.", "The remaining notes are on the crystal's structure and ground state.", "Er is calculated as trivalent, with its 4f electrons held in the core, so their moment and levels are left out. Its PAW file is pslibrary's, regenerated with an added f projector that was set by agreement with VASP.", "The gap in r²SCAN is usually too narrow, but the 4f levels that are left out, above all Pr's and Tb's, can really lie inside a wide gap, and make the real one narrower still."], "values": {"bulk_modulus_GPa": 137, "shear_modulus_GPa": 63.3, "young_modulus_GPa": 165, "poisson_ratio": 0.3, "elastically_stable": true, "elastic_constants_GPa": {"C11": 171, "C12": 96.7, "C13": 79.3, "C22": 233, "C23": 120, "C33": 278, "C44": 78.7, "C55": 57.3, "C66": 65.4, "C15": 18.0, "C25": -10.9, "C35": -5.2, "C46": -12.6}, "density_g_per_cm3": 7.69, "hydrostatic_bulk_modulus_GPa": 133, "bulk_modulus_bounds_GPa": [133, 142], "shear_modulus_bounds_GPa": [60.5, 66.0], "universal_anisotropy_index": 0.53, "bulk_over_shear_modulus": 2.17, "young_moduli_along_x_y_z_GPa": [118, 150, 209], "linear_compressibilities_along_x_y_z_per_TPa": [4.25, 1.63, 1.67], "longitudinal_sound_speed_km_per_s": 5.37, "transverse_sound_speed_km_per_s": 2.87, "mean_sound_speed_km_per_s": 3.2, "debye_temperature_K": 428, "minimum_lattice_thermal_conductivity_W_per_m_K": 1.2}, "structure": {"cell": {"a": 20.184, "b": 5.994, "c": 8.162, "beta": 100.21}, "sites": [["Er", "4e", 0, 0.1097, 0.25], ["Er", "8f", 0.1098, 0.389, 0.906], ["Er", "8f", 0.1939, 0.1217, 0.3194], ["B", "8f", 0.1114, 0.0964, 0.5626], ["O", "8f", 0.0909, 0.2404, 0.4342], ["O", "8f", 0.0927, 0.1036, 0.7166], ["O", "8f", 0.1594, 0.0603, 0.0391], ["F", "4e", 0, 0.4864, 0.25], ["F", "8f", 0.0314, 0.182, 0.9859], ["F", "8f", 0.1321, 0.4267, 0.1852], ["F", "8f", 0.2108, 0.4251, 0.4812], ["F", "8f", 0.2251, 0.2213, 0.7869]], "relaxed_in": "r²SCAN", "starting_structure": "a calculated one from the Materials Project"}, "ground_state": {"method": "r²SCAN", "program": "our DFT code", "energy_above_hull_meV_per_atom": 15, "magnetic_order_without_4f_moments": "none"}, "run_times": {"this_property": ["Our DFT code, r²SCAN relaxation in a fixed cell for the elastic constants, 9 runs (44 atoms, 48 k-points): from 20 s (2 steps) to 2.6 min (6 steps) on 16 vCPUs, summing to 12 min."]}}